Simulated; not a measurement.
{"formula": "InCl", "space_group": "Cmcm", "property": "one free layer's structure and bands, and the energy to peel it off the crystal", "method": {"name": "r²SCAN+rVV10, with HSE06 for the gap that is marked so", "program": "dft", "known_error": "In our tests its exfoliation energies lay within the wide scatter of measurements for three crystals and 35% under the one measurement for a fourth, the gaps of 11 monolayers were on average a fifth narrower than tunnelling spectra give on a substrate (which itself narrows them), and the ionisation energies of three dichalcogenides were within 0.15 eV of the usual values on a substrate, so that with the narrow gaps their affinities came out 0.4 to 0.6 eV too large, while wide-gap BN's ionisation energy was 1.5 eV too small. Those tests were all without HSE06."}, "notes": ["The layer's values leave out spin–orbit coupling.", "The layer was relaxed with about 14 Å of vacuum between its images, keeping its symmetry, and wasn't tested for distortions or unstable vibrations. Its cell is converged to about 0.3% by its stress, with any steps made between relaxations in fixed cells.", "The space group and the ground state are the bulk crystal's, as are the sizes of the errors in the later notes, though their warnings about the method hold for the layer too.", "The remaining notes are on the crystal's structure and ground state.", "The gap of a halide in r²SCAN+rVV10 is typically 25 to 35% too narrow, by our tests."], "caution": "Some of these results are doubtful; see the notes after them.", "values": {"exfoliation_energy_meV_per_Å2": 20.6, "exfoliation_energy_meV_per_atom": 95, "layer_band_gap_eV": 3.23, "layer_gap_is_direct": true, "layer_valence_top_at": "a point 0.9 of the way from Γ to X", "layer_conduction_bottom_at": "a point 0.9 of the way from Γ to X", "layer_band_gap_hse06_eV": 3.62, "layer_ionisation_energy_eV": 5.63, "layer_electron_affinity_eV": 2.4, "layer_magnetic_order": "none", "layer_thickness_between_outermost_nuclei_Å": 3.57, "layer_strain_when_freed_percent": {"least": -3.9, "greatest": 1.4}, "layer_spacing_in_the_crystal_Å": 6.06, "shortest_contact_between_layers_Å": 3.42}, "structure": {"free_layer": {"layer_group_in_its_standard_setting": "p4/nmm", "cell": {"a": 4.253, "b": 4.253, "gamma": 90.0}, "columns": ["element", "x", "y", "height_Å"], "atoms": [["In", 0.5, 0.5, -1.784], ["In", 0.0, 0.0, 1.784], ["Cl", 0.0, 0.0, -1.008], ["Cl", 0.5, 0.5, 1.008]], "relaxed_in": "r²SCAN+rVV10"}, "bulk_crystal": {"cell": {"a": 4.187, "b": 12.122, "c": 4.434}, "sites": [["In", "4c", 0, 0.1075, 0.25], ["Cl", "4c", 0, 0.3395, 0.25]], "relaxed_in": "r²SCAN+rVV10", "starting_structure": "a calculated one from the Materials Project"}}, "ground_state": {"method": "r²SCAN+rVV10", "program": "dft", "energy_above_hull_meV_per_atom": 7, "magnetic_order": "none"}, "notes_on_the_results": {"notes": ["Where the edges lie is less sure than the gap, since other valleys may come close.", "In HSE06, by the DFT code, at the same positions and without spin–orbit coupling, the layer's gap is 3.62 eV, direct or nearly so. The crystal's gap in HSE06 is 1.44 eV.", "The shortest contact between the crystal's layers is In–In, which may be partly a chemical bond, unlike those in the van der Waals crystals of our tests.", "The remaining notes are on the crystal's structure and ground state.", "The crystal's relaxation began in space group Cmc2_1 with 4 atoms in the primitive cell, and ended within 0.03 Å of the higher symmetry of space group Cmcm."]}, "run_times": {"this_property": ["r²SCAN+rVV10 single point, 9 runs (4 atoms): from 5 s to 7 s (both of those: 150 k-points) on 4 vCPUs (AMD EPYC), summing to 52 s.", "r²SCAN+rVV10 relaxation in a fixed cell, 7 runs (4 atoms, 30 k-points, cell with vacuum): from 8 s (3 steps) to 11 s (5 steps) on 4 vCPUs (AMD EPYC), summing to 66 s.", "r²SCAN+rVV10 single point with band energies, 3 runs (4 atoms, 36 k-points, cell with vacuum): from 7 s (bands at 14 k-points) to 10 s (bands at 21 k-points) on 4 vCPUs (AMD EPYC), summing to 27 s.", "HSE06 single point with band energies, 2 runs (4 atoms, bands at 3 k-points): 9 s (18 k-points) and 13 s (144 k-points) on 16 vCPUs (AMD EPYC).", "Together these used 16 vCPU-minutes."]}}